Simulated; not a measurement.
{"material": "amorphous Al₀.₉Mg₀.₁O₁.₂₄N₀.₁₄ on GaN", "family": "amorphous insulators on GaN and silicon carbide", "design": {"channel": "GaN", "host": "Al", "guest": "Mg", "share": 0.1, "nitrogen": 0.1}, "what": "one cell of amorphous Al₀.₉Mg₀.₁O₁.₂₄N₀.₁₄", "formula": "Al47Mg5N7O65", "method": "Quenched from the melt with the learned potential PET-MAD, which also gave the vibrations, and relaxed with its cell in r²SCAN (our DFT code). The gap with vibrations is from one snapshot, so its difference from the gap at rest is noisy. A gap is at Γ. It passes over one filled level for every 20 anions, and up to as many empty ones that are spread over fewer than ten atoms. The optical permittivity is from r²SCAN in VASP.", "check_against_measurements": {"summary": "Barriers for holes were compared with 18 photoemission values from three groups, mostly of simple oxides on GaN. A change of insulator within one group's values was 0.63 eV off, against 1.03 eV for predicting no change, but among the metal oxides alone it was hardly better than predicting no change. Barriers for electrons failed the same check (1.6 eV off, no better than no change), and oxynitrides, the interface's own dipole and the other properties are unchecked.", "properties": {"barrier for holes": {"bar": "missed, with an error in a change of 0.63 eV, where 0.5 was allowed and predicting no change gives 1.03", "least_change_taken_as_resolved": "0.65 eV"}}, "failed": {"barrier for electrons": "an error in a change of 1.63 eV, against a bar of 0.50 and 1.60 for predicting no change"}}, "known_limit": "Against 12 measured cases on GaN and SiC, ten of this method's conduction edges were within about 0.8 eV, as often high as low. MgO's was about 3 eV too low, and that of an oxide of Al and Ti 1.5 eV too high. So a change in the barrier for electrons between insulators was no better than predicting none.", "caveats": ["By our own rule, a cell is partly crystallised if its cations' strongest Bragg peak is over half a perfect crystal's. Glassy ones have 0.15 to 0.4 of it, and some lie between.", "The hybrid's gaps of these glasses can miss those of real films by about 2 eV either way. Silica's is 9.9 eV against a measured 8.9 (Afanas'ev and Stesmans, 2000), and MgO's barriers on GaN are 2.3 eV for holes and 0.1 for electrons, against a measured 1.2 and 2.8 (Supardan and colleagues, 2019)."], "quench_ps": 14.1, "partly_crystallised": false, "gap_ev": {"r2scan": 3.481, "hse06": 4.539, "dielectric_dependent_pbe0": 6.358, "dielectric_dependent_pbe0_with_vibrations": 5.941}, "cations": {"Al": {"anions_around": 4.191, "median_bond_angstrom": 1.804}, "Mg": {"anions_around": 4.2, "median_bond_angstrom": 2.007}}, "largest_force_left_ev_angstrom": 0.015, "structure_from_learned_potential": {"lattice_angstrom": [[11.49, 0.0, 0.0], [0.0, 11.49, 0.0], [0.0, 0.0, 11.49]], "sites_fractional": [["O", 0.2216, 0.7786, 0.0203], ["O", 0.4732, 0.2794, 0.7285], ["O", 0.3445, 0.1638, 0.0778], ["O", 0.4581, 0.4548, 0.9054], ["Al", 0.9616, 0.4204, 0.474], ["O", 0.6739, 0.8863, 0.4779], ["Al", 0.4482, 0.4353, 0.7494], ["O", 0.8432, 0.7201, 0.4102], ["Al", 0.7652, 0.899, 0.1183], ["O", 0.8301, 0.4982, 0.759], ["O", 0.2287, 0.4308, 0.2509], ["O", 0.7702, 0.9082, 0.7517], ["Al", 0.6029, 0.6896, 0.1964], ["N", 0.1007, 0.0722, 0.9823], ["Al", 0.5487, 0.3576, 0.9892], ["O", 0.597, 0.1946, 0.2095], ["Al", 0.4285, 0.589, 0.9804], ["Al", 0.2166, 0.1846, 0.9806], ["Al", 0.3467, 0.0217, 0.7554], ["Al", 0.2343, 0.1411, 0.5147], ["Al", 0.1535, 0.3952, 0.8034], ["Mg", 0.4527, 0.3049, 0.448], ["Al", 0.8134, 0.4001, 0.6359], ["Al", 0.3671, 0.9338, 0.387], ["O", 0.81, 0.9249, 0.2652], ["Al", 0.3109, 0.2498, 0.7213], ["Al", 0.2365, 0.3001, 0.3356], ["O", 0.8303, 0.253, 0.2948], ["Al", 0.9819, 0.7032, 0.4866], ["O", 0.6639, 0.5807, 0.2891], ["O", 0.6797, 0.7251, 0.8758], ["Al", 0.56, 0.4641, 0.2669], ["O", 0.5574, 0.8206, 0.6883], ["O", 0.6537, 0.0688, 0.6418], ["Mg", 0.2432, 0.0596, 0.2324], ["O", 0.8936, 0.9468, 0.5158], ["Al", 0.619, 0.9559, 0.7355], ["Al", 0.6838, 0.2424, 0.3356], ["O", 0.0039, 0.2839, 0.1298], ["O", 0.022, 0.5638, 0.4379], ["O", 0.602, 0.3658, 0.3709], ["O", 0.9569, 0.6897, 0.6319], ["Al", 0.7021, 0.6446, 0.0052], ["Al", 0.9542, 0.5991, 0.7493], ["N", 0.2399, 0.9248, 0.8109], ["O", 0.0874, 0.1239, 0.5381], ["O", 0.0656, 0.5156, 0.8056], ["O", 0.4415, 0.6914, 0.5147], ["O", 0.685, 0.3826, 0.9435], ["O", 0.25, 0.5488, 0.4555], ["O", 0.1493, 0.2472, 0.7438], ["Al", 0.1601, 0.7981, 0.3072], ["Al", 0.3521, 0.4789, 0.1811], ["O", 0.9248, 0.7063, 0.8629], ["O", 0.4766, 0.9354, 0.4922], ["N", 0.9525, 0.3325, 0.6048], ["O", 0.4079, 0.942, 0.0126], ["O", 0.0201, 0.7427, 0.09], ["N", 0.4841, 0.3928, 0.1356], ["Al", 0.5473, 0.71, 0.7936], ["O", 0.308, 0.5748, 0.0714], ["Al", 0.1345, 0.5193, 0.342], ["Al", 0.027, 0.2001, 0.6551], ["Al", 0.6578, 0.1214, 0.0916], ["O", 0.4324, 0.5567, 0.2944], ["Al", 0.5892, 0.2174, 0.6428], ["Mg", 0.0896, 0.8991, 0.0655], ["N", 0.2908, 0.4195, 0.7212], ["Al", 0.3171, 0.8413, 0.9256], ["O", 0.1538, 0.9172, 0.2179], ["O", 0.1582, 0.1953, 0.2678], ["O", 0.3049, 0.7924, 0.3652], ["O", 0.5625, 0.6101, 0.0625], ["N", 0.2694, 0.2966, 0.4936], ["O", 0.6468, 0.6527, 0.5246], ["O", 0.1754, 0.3344, 0.9545], ["Al", 0.6062, 0.0361, 0.4851], ["O", 0.0643, 0.8148, 0.423], ["Al", 0.8183, 0.4296, 0.9002], ["Al", 0.4813, 0.9196, 0.1503], ["Al", 0.3526, 0.6505, 0.397], ["Al", 0.1627, 0.656, 0.0939], ["O", 0.8066, 0.1003, 0.1121], ["O", 0.8134, 0.4779, 0.4906], ["O", 0.9324, 0.3352, 0.9294], ["Al", 0.749, 0.5999, 0.4248], ["Al", 0.4497, 0.2359, 0.1748], ["O", 0.0491, 0.3718, 0.357], ["Al", 0.1038, 0.0183, 0.8314], ["O", 0.249, 0.0236, 0.4179], ["O", 0.4501, 0.4483, 0.5535], ["Al", 0.8782, 0.9799, 0.6618], ["O", 0.323, 0.1142, 0.6397], ["O", 0.8413, 0.8954, 0.9882], ["O", 0.9744, 0.0889, 0.3121], ["Al", 0.5262, 0.5757, 0.5715], ["Al", 0.2891, 0.4375, 0.5598], ["O", 0.0644, 0.535, 0.0478], ["Al", 0.437, 0.0885, 0.9547], ["O", 0.3258, 0.1537, 0.8611], ["N", 0.9795, 0.0637, 0.7422], ["Al", 0.9574, 0.64, 0.0024], ["O", 0.5544, 0.1877, 0.9904], ["O", 0.1641, 0.6499, 0.2537], ["Mg", 0.0502, 0.9954, 0.4326], ["O", 0.4953, 0.013, 0.8135], ["Al", 0.8088, 0.8712, 0.4111], ["O", 0.4251, 0.7184, 0.8906], ["Mg", 0.9445, 0.1669, 0.017], ["O", 0.8256, 0.5567, 0.0007], ["Al", 0.8302, 0.0867, 0.2765], ["O", 0.5371, 0.1767, 0.5037], ["O", 0.4076, 0.0011, 0.2536], ["Al", 0.0058, 0.2389, 0.2758], ["Al", 0.5571, 0.8002, 0.5289], ["O", 0.6213, 0.9713, 0.1012], ["O", 0.7079, 0.0947, 0.3822], ["O", 0.5052, 0.7929, 0.2272], ["Al", 0.0449, 0.3836, 0.0261], ["O", 0.6863, 0.3273, 0.653], ["O", 0.381, 0.2589, 0.3029], ["O", 0.7245, 0.7459, 0.1207], ["O", 0.5268, 0.574, 0.7247], ["Al", 0.8151, 0.8147, 0.8659]]}, "structure_after_r2scan": {"lattice_angstrom": [[11.688, 0.031, -0.08], [0.031, 10.987, -0.021], [-0.08, -0.021, 11.759]], "sites_fractional": [["O", 0.2278, 0.7809, 0.0286], ["O", 0.4705, 0.2789, 0.7301], ["O", 0.352, 0.1756, 0.0661], ["O", 0.4466, 0.4534, 0.9144], ["Al", 0.9618, 0.413, 0.4819], ["O", 0.6792, 0.8824, 0.4867], ["Al", 0.4385, 0.4354, 0.7633], ["O", 0.8438, 0.7145, 0.4107], ["Al", 0.7646, 0.8973, 0.1153], ["O", 0.8332, 0.5065, 0.7525], ["O", 0.2241, 0.4364, 0.263], ["O", 0.7722, 0.8958, 0.7457], ["Al", 0.6113, 0.6967, 0.1939], ["N", 0.1055, 0.0683, 0.9739], ["Al", 0.5485, 0.3699, 0.9983], ["O", 0.5952, 0.1916, 0.2098], ["Al", 0.4212, 0.5906, 0.9944], ["Al", 0.22, 0.1843, 0.972], ["Al", 0.355, 0.0112, 0.7565], ["Al", 0.2395, 0.1321, 0.5175], ["Al", 0.1485, 0.395, 0.7912], ["Mg", 0.4478, 0.3053, 0.4416], ["Al", 0.8142, 0.3937, 0.6363], ["Al", 0.3818, 0.9344, 0.376], ["O", 0.8036, 0.9218, 0.2634], ["Al", 0.3091, 0.2444, 0.7212], ["Al", 0.2346, 0.298, 0.338], ["O", 0.8202, 0.2607, 0.2873], ["Al", 0.979, 0.7158, 0.4902], ["O", 0.6624, 0.5851, 0.2918], ["O", 0.6738, 0.7149, 0.8803], ["Al", 0.5558, 0.4696, 0.27], ["O", 0.5566, 0.8175, 0.6907], ["O", 0.6439, 0.0715, 0.6434], ["Mg", 0.2462, 0.0636, 0.2392], ["O", 0.8986, 0.9331, 0.5088], ["Al", 0.626, 0.9547, 0.7363], ["Al", 0.6803, 0.2448, 0.3355], ["O", 0.9992, 0.2851, 0.1215], ["O", 0.0269, 0.5652, 0.4669], ["O", 0.5979, 0.3696, 0.373], ["O", 0.9478, 0.737, 0.6386], ["Al", 0.6942, 0.6166, 0.0032], ["Al", 0.952, 0.6164, 0.7439], ["N", 0.2498, 0.9137, 0.8119], ["O", 0.0957, 0.1117, 0.5352], ["O", 0.0644, 0.523, 0.7806], ["O", 0.446, 0.69, 0.5212], ["O", 0.6733, 0.4423, 0.9513], ["O", 0.2479, 0.5548, 0.4611], ["O", 0.1482, 0.2388, 0.7358], ["Al", 0.1655, 0.8006, 0.3125], ["Al", 0.3477, 0.4759, 0.1932], ["O", 0.9263, 0.7182, 0.8602], ["O", 0.4851, 0.9348, 0.483], ["N", 0.9462, 0.3132, 0.6042], ["O", 0.4122, 0.9456, 0.0121], ["O", 0.0228, 0.7547, 0.0863], ["N", 0.4838, 0.396, 0.1412], ["Al", 0.5427, 0.7073, 0.7995], ["O", 0.3035, 0.5721, 0.083], ["Al", 0.1289, 0.5251, 0.3544], ["Al", 0.0266, 0.1759, 0.6526], ["Al", 0.66, 0.1254, 0.0917], ["O", 0.4282, 0.5541, 0.3039], ["Al", 0.5842, 0.2241, 0.6422], ["Mg", 0.1032, 0.907, 0.0696], ["N", 0.2881, 0.4189, 0.7195], ["Al", 0.3203, 0.839, 0.9313], ["O", 0.1547, 0.9219, 0.2231], ["O", 0.153, 0.1998, 0.2616], ["O", 0.3117, 0.7902, 0.3589], ["O", 0.5546, 0.6151, 0.0705], ["N", 0.2672, 0.2939, 0.4907], ["O", 0.6481, 0.6434, 0.5285], ["O", 0.1641, 0.3348, 0.9413], ["Al", 0.6117, 0.0381, 0.4896], ["O", 0.075, 0.8147, 0.4269], ["Al", 0.8153, 0.441, 0.893], ["Al", 0.4848, 0.9242, 0.1464], ["Al", 0.3577, 0.648, 0.4076], ["Al", 0.1592, 0.6571, 0.0986], ["O", 0.8055, 0.1006, 0.114], ["O", 0.8162, 0.4722, 0.4942], ["O", 0.9184, 0.3317, 0.9245], ["Al", 0.746, 0.5938, 0.4265], ["Al", 0.4488, 0.2324, 0.177], ["O", 0.0371, 0.3787, 0.356], ["Al", 0.1121, 0.0, 0.8283], ["O", 0.2671, 0.0281, 0.4105], ["O", 0.4448, 0.4451, 0.547], ["Al", 0.9072, 0.9116, 0.6583], ["O", 0.3264, 0.1046, 0.6412], ["O", 0.8284, 0.905, 0.9839], ["O", 0.969, 0.0939, 0.3093], ["Al", 0.5293, 0.5665, 0.5777], ["Al", 0.2902, 0.438, 0.5612], ["O", 0.0658, 0.5396, 0.0333], ["Al", 0.4451, 0.0953, 0.949], ["O", 0.3283, 0.1532, 0.8577], ["N", 0.9943, 0.0253, 0.7304], ["Al", 0.9601, 0.653, 0.9975], ["O", 0.5662, 0.1995, 0.9869], ["O", 0.147, 0.6515, 0.2553], ["Mg", 0.0402, 0.9957, 0.4274], ["O", 0.5021, 0.012, 0.8172], ["Al", 0.8026, 0.8716, 0.4079], ["O", 0.4239, 0.7151, 0.8957], ["Mg", 0.9437, 0.1554, 0.0139], ["O", 0.8375, 0.5633, 0.9952], ["Al", 0.8265, 0.0909, 0.275], ["O", 0.5401, 0.1829, 0.5023], ["O", 0.4107, 0.0116, 0.2445], ["Al", 0.0044, 0.2458, 0.2664], ["Al", 0.5612, 0.7976, 0.5337], ["O", 0.6216, 0.9711, 0.0965], ["O", 0.7103, 0.0944, 0.3856], ["O", 0.5155, 0.802, 0.2334], ["Al", 0.0369, 0.383, 0.0146], ["O", 0.6826, 0.3361, 0.6633], ["O", 0.3755, 0.2608, 0.2976], ["O", 0.7285, 0.737, 0.1131], ["O", 0.5216, 0.5675, 0.7277], ["Al", 0.8029, 0.813, 0.87]]}, "run_times": ["r²SCAN and HSE06 on the channel's crystal in our DFT code (4 atoms): 11 s on 16 vCPUs (Intel Xeon).", "melt, quench and vibrations of the glass with PET-MAD, 6 runs (124 atoms): 2,934 to 4,886 s each on 4 vCPUs (AMD EPYC).", "r²SCAN relaxation of the glass in our DFT code, 6 runs (124 atoms): 130 to 419 s each on 16 vCPUs (Intel Xeon).", "levels of the glass in our DFT code, once with HSE06 and twice with dielectric-dependent PBE0, 6 runs (124 atoms): 230 to 488 s each on 16 vCPUs (Intel Xeon).", "melt and quench of the insulator on the channel with PET-MAD, 10 runs (312 atoms): 1,017 to 2,799 s each on 16 vCPUs (AMD EPYC, Intel Xeon).", "r²SCAN relaxation of the stack in our DFT code, 10 runs (402 atoms): 338 to 903 s each on 16 vCPUs (Intel Xeon)."]}